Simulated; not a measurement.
{"material": "amorphous Ge₀.₉Ta₀.₁O₂.₀₅ on GaN", "family": "amorphous insulators on GaN and silicon carbide", "design": {"channel": "GaN", "host": "Ge", "guest": "Ta", "share": 0.1, "nitrogen": 0}, "what": "one periodic stack of amorphous Ge₀.₉Ta₀.₁O₂.₀₅ and GaN(0001), with two interfaces", "formula": "Ga120Ta4Ge35H18N120O89", "method": "Quenched from the melt with the learned potential PET-MAD, and partly relaxed in r²SCAN with the channel's inner planes held. The barriers use this stack's line-up, HSE06 edges for the channel, and dielectric-dependent PBE0 edges for the vibrating glass. The channel is two mirrored halves, whose backs are capped with hydrogen and face each other across a gap.", "check_against_measurements": {"summary": "Barriers for holes were compared with 18 photoemission values from three groups, mostly of simple oxides on GaN. A change of insulator within one group's values was 0.63 eV off, against 1.03 eV for predicting no change, but among the metal oxides alone it was hardly better than predicting no change. Barriers for electrons failed the same check (1.6 eV off, no better than no change), and oxynitrides, the interface's own dipole and the other properties are unchecked.", "properties": {"barrier for holes": {"bar": "missed, with an error in a change of 0.63 eV, where 0.5 was allowed and predicting no change gives 1.03", "least_change_taken_as_resolved": "0.65 eV"}}, "failed": {"barrier for electrons": "an error in a change of 1.63 eV, against a bar of 0.50 and 1.60 for predicting no change"}}, "known_limit": "Against 12 measured cases on GaN and SiC, ten of this method's conduction edges were within about 0.8 eV, as often high as low. MgO's was about 3 eV too low, and that of an oxide of Al and Ti 1.5 eV too high. So a change in the barrier for electrons between insulators was no better than predicting none.", "caveats": ["By our own rule, a cell is partly crystallised if its cations' strongest Bragg peak is over half a perfect crystal's. Glassy ones have 0.15 to 0.4 of it, and some lie between.", "The hybrid's gaps of these glasses can miss those of real films by about 2 eV either way. Silica's is 9.9 eV against a measured 8.9 (Afanas'ev and Stesmans, 2000), and MgO's barriers on GaN are 2.3 eV for holes and 0.1 for electrons, against a measured 1.2 and 2.8 (Supardan and colleagues, 2019)."], "quench_ps": 13.8, "partly_crystallised": false, "strongest_bragg_peak_of_the_cations": 0.206, "barriers_ev": {"electrons": 1.252, "holes": 2.229}, "r2scan_gap_at_one_k_point_ev": 2.424, "largest_force_left_ev_angstrom": 0.055, "structure_from_learned_potential": {"lattice_angstrom": [[9.567, 5.524, 0.0], [-9.567, 5.524, 0.0], [0.0, 0.0, 49.584]], "sites_fractional": [["Ga", 0.0079, 0.5049, 0.5662], ["Ga", 0.1696, 0.8333, 0.5679], ["Ga", 0.0028, 0.0004, 0.5645], ["Ga", 0.1704, 0.3317, 0.5649], ["Ga", 0.3372, 0.6704, 0.5661], ["Ga", 0.3342, 0.1668, 0.5644], ["Ga", 0.5009, 0.4965, 0.5677], ["Ga", 0.6672, 0.8306, 0.5634], ["Ga", 0.5104, 0.0045, 0.5658], ["Ga", 0.668, 0.3365, 0.5655], ["Ga", 0.8379, 0.6707, 0.5664], ["Ga", 0.836, 0.1756, 0.5625], ["N", 0.1716, 0.6698, 0.5529], ["N", 0.3381, 0.9991, 0.5543], ["N", 0.166, 0.1666, 0.5514], ["N", 0.3367, 0.5022, 0.5544], ["N", 0.5008, 0.8343, 0.5521], ["N", 0.5, 0.3336, 0.5521], ["N", 0.6674, 0.6617, 0.5526], ["N", 0.8337, 0.0038, 0.553], ["N", 0.6679, 0.1715, 0.5515], ["N", 0.8394, 0.5019, 0.5538], ["N", 0.0053, 0.8332, 0.5527], ["N", 0.0082, 0.339, 0.5521], ["Ga", 0.1673, 0.6674, 0.5138], ["Ga", 0.3337, 0.9991, 0.5143], ["Ga", 0.1664, 0.1667, 0.5128], ["Ga", 0.3346, 0.5008, 0.5141], ["Ga", 0.4995, 0.8335, 0.5132], ["Ga", 0.5001, 0.3338, 0.5134], ["Ga", 0.6665, 0.6647, 0.5136], ["Ga", 0.8335, 0.0004, 0.5133], ["Ga", 0.6658, 0.1673, 0.5128], ["Ga", 0.8343, 0.5003, 0.5141], ["Ga", 0.0009, 0.8326, 0.5137], ["Ga", 0.0018, 0.3351, 0.513], ["N", 0.0, 0.5, 0.5006], ["N", 0.1667, 0.8333, 0.5006], ["N", 0.0, 0.0, 0.5006], ["N", 0.1667, 0.3333, 0.5006], ["N", 0.3333, 0.6667, 0.5006], ["N", 0.3333, 0.1667, 0.5006], ["N", 0.5, 0.5, 0.5006], ["N", 0.6667, 0.8333, 0.5006], ["N", 0.5, 0.0, 0.5006], ["N", 0.6667, 0.3333, 0.5006], ["N", 0.8333, 0.6667, 0.5006], ["N", 0.8333, 0.1667, 0.5006], ["Ga", 0.0, 0.5, 0.4611], ["Ga", 0.1667, 0.8333, 0.4611], ["Ga", 0.0, 0.0, 0.4611], ["Ga", 0.1667, 0.3333, 0.4611], ["Ga", 0.3333, 0.6667, 0.4611], ["Ga", 0.3333, 0.1667, 0.4611], ["Ga", 0.5, 0.5, 0.4611], ["Ga", 0.6667, 0.8333, 0.4611], ["Ga", 0.5, 0.0, 0.4611], ["Ga", 0.6667, 0.3333, 0.4611], ["Ga", 0.8333, 0.6667, 0.4611], ["Ga", 0.8333, 0.1667, 0.4611], ["N", 0.1667, 0.6667, 0.4482], ["N", 0.3333, 1.0, 0.4482], ["N", 0.1667, 0.1667, 0.4482], ["N", 0.3333, 0.5, 0.4482], ["N", 0.5, 0.8333, 0.4482], ["N", 0.5, 0.3333, 0.4482], ["N", 0.6667, 0.6667, 0.4482], ["N", 0.8333, 1.0, 0.4482], ["N", 0.6667, 0.1667, 0.4482], ["N", 0.8333, 0.5, 0.4482], ["N", 0.0, 0.8333, 0.4482], ["N", 1.0, 0.3333, 0.4482], ["Ga", 0.1667, 0.6667, 0.4087], ["Ga", 0.3333, 1.0, 0.4087], ["Ga", 0.1667, 0.1667, 0.4087], ["Ga", 0.3333, 0.5, 0.4087], ["Ga", 0.5, 0.8333, 0.4087], ["Ga", 0.5, 0.3333, 0.4087], ["Ga", 0.6667, 0.6667, 0.4087], ["Ga", 0.8333, 1.0, 0.4087], ["Ga", 0.6667, 0.1667, 0.4087], ["Ga", 0.8333, 0.5, 0.4087], ["Ga", 0.0, 0.8333, 0.4087], ["Ga", 1.0, 0.3333, 0.4087], ["N", 0.0, 0.5, 0.3958], ["N", 0.1667, 0.8333, 0.3958], ["N", 0.0, 0.0, 0.3958], ["N", 0.1667, 0.3333, 0.3958], ["N", 0.3333, 0.6667, 0.3958], ["N", 0.3333, 0.1667, 0.3958], ["N", 0.5, 0.5, 0.3958], ["N", 0.6667, 0.8333, 0.3958], ["N", 0.5, 0.0, 0.3958], ["N", 0.6667, 0.3333, 0.3958], ["N", 0.8333, 0.6667, 0.3958], ["N", 0.8333, 0.1667, 0.3958], ["Ga", 0.0, 0.5, 0.3563], ["Ga", 0.1667, 0.8333, 0.3563], ["Ga", 0.0, 0.0, 0.3563], ["Ga", 0.1667, 0.3333, 0.3563], ["Ga", 0.3333, 0.6667, 0.3563], ["Ga", 0.3333, 0.1667, 0.3563], ["Ga", 0.5, 0.5, 0.3563], ["Ga", 0.6667, 0.8333, 0.3563], ["Ga", 0.5, 0.0, 0.3563], ["Ga", 0.6667, 0.3333, 0.3563], ["Ga", 0.8333, 0.6667, 0.3563], ["Ga", 0.8333, 0.1667, 0.3563], ["N", 0.1667, 0.6667, 0.3434], ["N", 0.3333, 1.0, 0.3434], ["N", 0.1667, 0.1667, 0.3434], ["N", 0.3333, 0.5, 0.3434], ["N", 0.5, 0.8333, 0.3434], ["N", 0.5, 0.3333, 0.3434], ["N", 0.6667, 0.6667, 0.3434], ["N", 0.8333, 1.0, 0.3434], ["N", 0.6667, 0.1667, 0.3434], ["N", 0.8333, 0.5, 0.3434], ["N", 0.0, 0.8333, 0.3434], ["N", 1.0, 0.3333, 0.3434], ["H", 0.3333, 1.0, 0.3229], ["H", 0.1667, 0.1667, 0.3229], ["H", 0.3333, 0.5, 0.3229], ["H", 0.5, 0.8333, 0.3229], ["H", 0.6667, 0.6667, 0.3229], ["H", 0.6667, 0.1667, 0.3229], ["H", 0.8333, 0.5, 0.3229], ["H", 0.0, 0.8333, 0.3229], ["H", 1.0, 0.3333, 0.3229], ["Ga", 0.0059, 0.5005, 0.9978], ["Ga", 0.1725, 0.8463, 0.0034], ["Ga", 0.003, 0.9983, 0.9998], ["Ga", 0.1666, 0.3323, 0.9991], ["Ga", 0.3327, 0.6704, 0.9997], ["Ga", 0.3357, 0.1659, 0.0005], ["Ga", 0.502, 0.5034, 0.0033], ["Ga", 0.6676, 0.8329, 0.9994], ["Ga", 0.5002, 0.0021, 0.9994], ["Ga", 0.6728, 0.342, 0.0007], ["Ga", 0.8451, 0.6717, 0.9978], ["Ga", 0.8359, 0.168, 0.0], ["N", 0.1691, 0.6725, 0.0116], ["N", 0.3436, 0.0085, 0.0154], ["N", 0.1702, 0.1673, 0.0128], ["N", 0.3322, 0.503, 0.0124], ["N", 0.5004, 0.8341, 0.0124], ["N", 0.5013, 0.3361, 0.0138], ["N", 0.6739, 0.668, 0.0122], ["N", 0.8331, 0.9979, 0.0127], ["N", 0.6686, 0.1705, 0.0117], ["N", 0.8439, 0.5057, 0.0123], ["N", 0.0002, 0.8357, 0.0149], ["N", 0.0029, 0.3358, 0.0132], ["Ga", 0.1664, 0.6667, 0.0519], ["Ga", 0.3353, 0.0018, 0.0534], ["Ga", 0.1671, 0.1664, 0.052], ["Ga", 0.3321, 0.4999, 0.0523], ["Ga", 0.5002, 0.8337, 0.0519], ["Ga", 0.4999, 0.3328, 0.0527], ["Ga", 0.6694, 0.6679, 0.052], ["Ga", 0.8336, 0.9995, 0.0519], ["Ga", 0.6668, 0.1669, 0.0517], ["Ga", 0.8358, 0.5018, 0.0517], ["Ga", 0.999, 0.8336, 0.053], ["Ga", 0.0003, 0.3338, 0.052], ["N", 0.0, 0.5, 0.0653], ["N", 0.1667, 0.8333, 0.0653], ["N", 0.0, 0.0, 0.0653], ["N", 0.1667, 0.3333, 0.0653], ["N", 0.3333, 0.6667, 0.0653], ["N", 0.3333, 0.1667, 0.0653], ["N", 0.5, 0.5, 0.0653], ["N", 0.6667, 0.8333, 0.0653], ["N", 0.5, 0.0, 0.0653], ["N", 0.6667, 0.3333, 0.0653], ["N", 0.8333, 0.6667, 0.0653], ["N", 0.8333, 0.1667, 0.0653], ["Ga", 0.0, 0.5, 0.1048], ["Ga", 0.1667, 0.8333, 0.1048], ["Ga", 0.0, 0.0, 0.1048], ["Ga", 0.1667, 0.3333, 0.1048], ["Ga", 0.3333, 0.6667, 0.1048], ["Ga", 0.3333, 0.1667, 0.1048], ["Ga", 0.5, 0.5, 0.1048], ["Ga", 0.6667, 0.8333, 0.1048], ["Ga", 0.5, 0.0, 0.1048], ["Ga", 0.6667, 0.3333, 0.1048], ["Ga", 0.8333, 0.6667, 0.1048], ["Ga", 0.8333, 0.1667, 0.1048], ["N", 0.1667, 0.6667, 0.1177], ["N", 0.3333, 1.0, 0.1177], ["N", 0.1667, 0.1667, 0.1177], ["N", 0.3333, 0.5, 0.1177], ["N", 0.5, 0.8333, 0.1177], ["N", 0.5, 0.3333, 0.1177], ["N", 0.6667, 0.6667, 0.1177], ["N", 0.8333, 1.0, 0.1177], ["N", 0.6667, 0.1667, 0.1177], ["N", 0.8333, 0.5, 0.1177], ["N", 0.0, 0.8333, 0.1177], ["N", 1.0, 0.3333, 0.1177], ["Ga", 0.1667, 0.6667, 0.1571], ["Ga", 0.3333, 1.0, 0.1571], ["Ga", 0.1667, 0.1667, 0.1571], ["Ga", 0.3333, 0.5, 0.1571], ["Ga", 0.5, 0.8333, 0.1571], ["Ga", 0.5, 0.3333, 0.1571], ["Ga", 0.6667, 0.6667, 0.1571], ["Ga", 0.8333, 1.0, 0.1571], ["Ga", 0.6667, 0.1667, 0.1571], ["Ga", 0.8333, 0.5, 0.1571], ["Ga", 0.0, 0.8333, 0.1571], ["Ga", 1.0, 0.3333, 0.1571], ["N", 0.0, 0.5, 0.17], ["N", 0.1667, 0.8333, 0.17], ["N", 0.0, 0.0, 0.17], ["N", 0.1667, 0.3333, 0.17], ["N", 0.3333, 0.6667, 0.17], ["N", 0.3333, 0.1667, 0.17], ["N", 0.5, 0.5, 0.17], ["N", 0.6667, 0.8333, 0.17], ["N", 0.5, 0.0, 0.17], ["N", 0.6667, 0.3333, 0.17], ["N", 0.8333, 0.6667, 0.17], ["N", 0.8333, 0.1667, 0.17], ["Ga", 0.0, 0.5, 0.2095], ["Ga", 0.1667, 0.8333, 0.2095], ["Ga", 0.0, 0.0, 0.2095], ["Ga", 0.1667, 0.3333, 0.2095], ["Ga", 0.3333, 0.6667, 0.2095], ["Ga", 0.3333, 0.1667, 0.2095], ["Ga", 0.5, 0.5, 0.2095], ["Ga", 0.6667, 0.8333, 0.2095], ["Ga", 0.5, 0.0, 0.2095], ["Ga", 0.6667, 0.3333, 0.2095], ["Ga", 0.8333, 0.6667, 0.2095], ["Ga", 0.8333, 0.1667, 0.2095], ["N", 0.1667, 0.6667, 0.2224], ["N", 0.3333, 1.0, 0.2224], ["N", 0.1667, 0.1667, 0.2224], ["N", 0.3333, 0.5, 0.2224], ["N", 0.5, 0.8333, 0.2224], ["N", 0.5, 0.3333, 0.2224], ["N", 0.6667, 0.6667, 0.2224], ["N", 0.8333, 1.0, 0.2224], ["N", 0.6667, 0.1667, 0.2224], ["N", 0.8333, 0.5, 0.2224], ["N", 0.0, 0.8333, 0.2224], ["N", 1.0, 0.3333, 0.2224], ["H", 0.3333, 1.0, 0.243], ["H", 0.1667, 0.1667, 0.243], ["H", 0.3333, 0.5, 0.243], ["H", 0.5, 0.8333, 0.243], ["H", 0.6667, 0.6667, 0.243], ["H", 0.6667, 0.1667, 0.243], ["H", 0.8333, 0.5, 0.243], ["H", 0.0, 0.8333, 0.243], ["H", 1.0, 0.3333, 0.243], ["Ta", 0.2696, 0.2488, 0.6294], ["O", 0.8485, 0.4042, 0.7952], ["Ge", 0.0079, 0.3338, 0.6165], ["O", 0.1785, 0.5457, 0.905], ["O", 0.2319, 0.7995, 0.7571], ["O", 0.0655, 0.513, 0.6035], ["O", 0.5822, 0.1828, 0.7801], ["O", 0.965, 0.0445, 0.8659], ["O", 0.328, 0.4923, 0.746], ["Ge", 0.8363, 0.0385, 0.8072], ["O", 0.3714, 0.8139, 0.6471], ["O", 0.6706, 0.2213, 0.8348], ["O", 0.9955, 0.9067, 0.9106], ["Ge", 0.5334, 0.378, 0.9504], ["O", 0.6512, 0.9685, 0.6449], ["O", 0.4854, 0.6227, 0.9152], ["Ge", 0.9969, 0.1629, 0.9513], ["Ta", 0.5323, 0.803, 0.6272], ["Ge", 0.4889, 0.6564, 0.9487], ["O", 0.155, 0.3044, 0.9627], ["O", 0.6358, 0.3177, 0.6017], ["Ge", 0.3045, 0.1899, 0.8642], ["O", 0.0984, 0.3908, 0.779], ["O", 0.7238, 0.7039, 0.8004], ["O", 0.2236, 0.2046, 0.8931], ["O", 0.5147, 0.6628, 0.6505], ["O", 0.7128, 0.0055, 0.7824], ["O", 0.459, 0.9753, 0.9634], ["O", 0.1091, 0.1002, 0.6456], ["Ge", 0.1448, 0.851, 0.8429], ["O", 0.485, 0.501, 0.9639], ["O", 0.5469, 0.1586, 0.9222], ["O", 0.4647, 0.4448, 0.6043], ["O", 0.982, 0.1554, 0.9166], ["Ge", 0.5733, 0.3956, 0.6232], ["O", 0.5721, 0.5009, 0.7581], ["O", 0.9663, 0.7802, 0.8349], ["Ge", 0.8583, 0.3203, 0.6682], ["O", 0.2054, 0.0113, 0.8582], ["O", 0.7488, 0.3689, 0.8864], ["Ge", 0.1982, 0.6939, 0.6231], ["O", 0.2923, 0.3946, 0.6546], ["O", 0.4346, 0.5366, 0.8063], ["O", 0.8908, 0.1252, 0.6269], ["Ge", 0.7893, 0.9975, 0.8665], ["Ta", 0.0078, 0.4147, 0.8101], ["O", 0.1466, 0.3108, 0.6037], ["O", 0.8178, 0.2384, 0.7472], ["O", 0.3028, 0.304, 0.8398], ["O", 0.1647, 0.8066, 0.6048], ["O", 0.8492, 0.1595, 0.9639], ["Ge", 0.3813, 0.7822, 0.6822], ["Ge", 0.5837, 0.5399, 0.7927], ["Ge", 0.7136, 0.1171, 0.6233], ["Ge", 0.2333, 0.6348, 0.8732], ["O", 0.2828, 0.1562, 0.5993], ["Ge", 0.1558, 0.5941, 0.9379], ["O", 0.0019, 0.009, 0.9621], ["O", 0.684, 0.4073, 0.966], ["O", 0.3165, 0.6046, 0.6895], ["Ge", 0.5775, 0.2852, 0.8981], ["O", 0.8126, 0.9956, 0.7247], ["O", 0.1048, 0.5402, 0.73], ["Ge", 0.9437, 0.9992, 0.63], ["O", 0.9741, 0.9493, 0.5993], ["O", 0.8156, 0.6375, 0.6024], ["O", 0.4371, 0.267, 0.6435], ["Ge", 0.9928, 0.639, 0.6756], ["O", 0.6972, 0.8542, 0.888], ["O", 0.7724, 0.138, 0.8772], ["O", 0.4002, 0.2083, 0.9627], ["O", 0.5899, 0.7399, 0.7391], ["Ge", 0.8898, 0.1781, 0.7227], ["Ge", 0.0493, 0.0719, 0.897], ["Ge", 0.1642, 0.7186, 0.7262], ["O", 0.9319, 0.2138, 0.8158], ["O", 0.2379, 0.8896, 0.8122], ["Ge", 0.5328, 0.7103, 0.8843], ["O", 0.2524, 0.0009, 0.9234], ["Ta", 0.0651, 0.859, 0.9419], ["O", 0.3451, 0.6943, 0.6047], ["O", 0.9496, 0.7387, 0.6557], ["O", 0.0363, 0.487, 0.9614], ["Ge", 0.1444, 0.7621, 0.7877], ["O", 0.9475, 0.9754, 0.798], ["O", 0.8314, 0.193, 0.6911], ["O", 0.8635, 0.4665, 0.6819], ["O", 0.6281, 0.7971, 0.963], ["O", 0.6289, 0.7842, 0.5987], ["O", 0.9541, 0.4153, 0.848], ["O", 0.2996, 0.8348, 0.7049], ["O", 0.1504, 0.7272, 0.8643], ["Ge", 0.8062, 0.689, 0.6347], ["O", 0.4109, 0.7622, 0.8768], ["Ge", 0.3978, 0.0597, 0.943], ["O", 0.0143, 0.3685, 0.6507], ["Ge", 0.4081, 0.5316, 0.6742], ["O", 0.8018, 0.8438, 0.6423], ["O", 0.5576, 0.9883, 0.739], ["Ge", 0.7944, 0.2879, 0.8612], ["O", 0.4768, 0.2345, 0.869], ["O", 0.7288, 0.9399, 0.8341], ["O", 0.8426, 0.2565, 0.5972], ["O", 0.9861, 0.7534, 0.7791], ["O", 0.1245, 0.7297, 0.9317], ["Ge", 0.4959, 0.56, 0.7342], ["Ge", 0.6709, 0.306, 0.8054], ["O", 0.5717, 0.0052, 0.6012], ["Ge", 0.666, 0.1076, 0.7632], ["O", 0.5993, 0.4115, 0.8104], ["Ge", 0.9038, 0.8017, 0.8035], ["O", 0.7188, 0.2437, 0.6455], ["O", 0.5136, 0.5794, 0.8618], ["O", 0.1922, 0.9381, 0.9717], ["O", 0.3253, 0.6459, 0.9588], ["O", 0.2351, 0.5201, 0.8471], ["O", 0.1263, 0.6406, 0.6557], ["O", 0.0267, 0.7146, 0.7078], ["O", 0.1167, 0.6119, 0.8044], ["O", 0.6708, 0.5277, 0.6468], ["Ge", 0.3738, 0.4856, 0.8394], ["O", 0.9121, 0.7263, 0.9631], ["Ge", 0.6287, 0.8951, 0.7232], ["Ge", 0.151, 0.4271, 0.7458], ["O", 0.5425, 0.403, 0.916], ["O", 0.4993, 0.5067, 0.7007], ["O", 0.0706, 0.2727, 0.7263], ["O", 0.5583, 0.8631, 0.691]]}, "structure_after_r2scan": {"lattice_angstrom": [[9.567, 5.524, 0.0], [-9.567, 5.524, 0.0], [0.0, 0.0, 49.584]], "sites_fractional": [["Ga", 0.0058, 0.5024, 0.5663], ["Ga", 0.1673, 0.8306, 0.5681], ["Ga", 0.0004, 0.9973, 0.5648], ["Ga", 0.1684, 0.3293, 0.5651], ["Ga", 0.3349, 0.6679, 0.566], ["Ga", 0.3323, 0.1644, 0.5645], ["Ga", 0.4993, 0.4947, 0.5677], ["Ga", 0.6646, 0.8278, 0.564], ["Ga", 0.5084, 0.002, 0.5658], ["Ga", 0.6661, 0.3341, 0.5657], ["Ga", 0.8358, 0.6681, 0.5665], ["Ga", 0.8337, 0.1727, 0.5625], ["N", 0.1694, 0.6671, 0.553], ["N", 0.3361, 0.9967, 0.5545], ["N", 0.1639, 0.1643, 0.5516], ["N", 0.3347, 0.4997, 0.5544], ["N", 0.4991, 0.8318, 0.5521], ["N", 0.4984, 0.3316, 0.5522], ["N", 0.666, 0.6603, 0.5527], ["N", 0.8313, 0.001, 0.5533], ["N", 0.6663, 0.1694, 0.5515], ["N", 0.8377, 0.4996, 0.5539], ["N", 0.0035, 0.8308, 0.5528], ["N", 0.0063, 0.3368, 0.5523], ["Ga", 0.167, 0.6672, 0.5138], ["Ga", 0.3334, 0.9988, 0.5143], ["Ga", 0.1661, 0.1665, 0.5129], ["Ga", 0.3343, 0.5004, 0.5142], ["Ga", 0.4994, 0.8332, 0.5133], ["Ga", 0.4999, 0.3336, 0.5135], ["Ga", 0.6664, 0.6647, 0.5137], ["Ga", 0.8331, 0.9998, 0.5134], ["Ga", 0.6655, 0.1671, 0.5128], ["Ga", 0.8341, 0.5, 0.5142], ["Ga", 0.0007, 0.8322, 0.5138], ["Ga", 0.0017, 0.3349, 0.5131], ["N", 0.0, 0.5, 0.5006], ["N", 0.1667, 0.8333, 0.5006], ["N", 0.0, 0.0, 0.5006], ["N", 0.1667, 0.3333, 0.5006], ["N", 0.3333, 0.6667, 0.5006], ["N", 0.3333, 0.1667, 0.5006], ["N", 0.5, 0.5, 0.5006], ["N", 0.6667, 0.8333, 0.5006], ["N", 0.5, 0.0, 0.5006], ["N", 0.6667, 0.3333, 0.5006], ["N", 0.8333, 0.6667, 0.5006], ["N", 0.8333, 0.1667, 0.5006], ["Ga", 0.0, 0.5, 0.4611], ["Ga", 0.1667, 0.8333, 0.4611], ["Ga", 0.0, 0.0, 0.4611], ["Ga", 0.1667, 0.3333, 0.4611], ["Ga", 0.3333, 0.6667, 0.4611], ["Ga", 0.3333, 0.1667, 0.4611], ["Ga", 0.5, 0.5, 0.4611], ["Ga", 0.6667, 0.8333, 0.4611], ["Ga", 0.5, 0.0, 0.4611], ["Ga", 0.6667, 0.3333, 0.4611], ["Ga", 0.8333, 0.6667, 0.4611], ["Ga", 0.8333, 0.1667, 0.4611], ["N", 0.1667, 0.6667, 0.4482], ["N", 0.3333, 1.0, 0.4482], ["N", 0.1667, 0.1667, 0.4482], ["N", 0.3333, 0.5, 0.4482], ["N", 0.5, 0.8333, 0.4482], ["N", 0.5, 0.3333, 0.4482], ["N", 0.6667, 0.6667, 0.4482], ["N", 0.8333, 1.0, 0.4482], ["N", 0.6667, 0.1667, 0.4482], ["N", 0.8333, 0.5, 0.4482], ["N", 0.0, 0.8333, 0.4482], ["N", 1.0, 0.3333, 0.4482], ["Ga", 0.1667, 0.6667, 0.4087], ["Ga", 0.3333, 1.0, 0.4087], ["Ga", 0.1667, 0.1667, 0.4087], ["Ga", 0.3333, 0.5, 0.4087], ["Ga", 0.5, 0.8333, 0.4087], ["Ga", 0.5, 0.3333, 0.4087], ["Ga", 0.6667, 0.6667, 0.4087], ["Ga", 0.8333, 1.0, 0.4087], ["Ga", 0.6667, 0.1667, 0.4087], ["Ga", 0.8333, 0.5, 0.4087], ["Ga", 0.0, 0.8333, 0.4087], ["Ga", 1.0, 0.3333, 0.4087], ["N", 0.0, 0.5, 0.3958], ["N", 0.1667, 0.8333, 0.3958], ["N", 0.0, 0.0, 0.3958], ["N", 0.1667, 0.3333, 0.3958], ["N", 0.3333, 0.6667, 0.3958], ["N", 0.3333, 0.1667, 0.3958], ["N", 0.5, 0.5, 0.3958], ["N", 0.6667, 0.8333, 0.3958], ["N", 0.5, 0.0, 0.3958], ["N", 0.6667, 0.3333, 0.3958], ["N", 0.8333, 0.6667, 0.3958], ["N", 0.8333, 0.1667, 0.3958], ["Ga", 0.0, 0.5, 0.3563], ["Ga", 0.1667, 0.8333, 0.3563], ["Ga", 0.0, 0.0, 0.3563], ["Ga", 0.1667, 0.3333, 0.3563], ["Ga", 0.3333, 0.6667, 0.3563], ["Ga", 0.3333, 0.1667, 0.3563], ["Ga", 0.5, 0.5, 0.3563], ["Ga", 0.6667, 0.8333, 0.3563], ["Ga", 0.5, 0.0, 0.3563], ["Ga", 0.6667, 0.3333, 0.3563], ["Ga", 0.8333, 0.6667, 0.3563], ["Ga", 0.8333, 0.1667, 0.3563], ["N", 0.1667, 0.6667, 0.3434], ["N", 0.3333, 1.0, 0.3434], ["N", 0.1667, 0.1667, 0.3434], ["N", 0.3333, 0.5, 0.3434], ["N", 0.5, 0.8333, 0.3434], ["N", 0.5, 0.3333, 0.3434], ["N", 0.6667, 0.6667, 0.3434], ["N", 0.8333, 1.0, 0.3434], ["N", 0.6667, 0.1667, 0.3434], ["N", 0.8333, 0.5, 0.3434], ["N", 0.0, 0.8333, 0.3434], ["N", 1.0, 0.3333, 0.3434], ["H", 0.3333, 1.0, 0.3229], ["H", 0.1667, 0.1667, 0.3229], ["H", 0.3333, 0.5, 0.3229], ["H", 0.5, 0.8333, 0.3229], ["H", 0.6667, 0.6667, 0.3229], ["H", 0.6667, 0.1667, 0.3229], ["H", 0.8333, 0.5, 0.3229], ["H", 0.0, 0.8333, 0.3229], ["H", 1.0, 0.3333, 0.3229], ["Ga", 0.0009, 0.498, 0.9985], ["Ga", 0.1688, 0.8434, 0.0031], ["Ga", 0.9989, 0.9967, 0.0001], ["Ga", 0.1618, 0.33, 0.9989], ["Ga", 0.3278, 0.6684, 0.9997], ["Ga", 0.3331, 0.1671, 0.0019], ["Ga", 0.4985, 0.5024, 0.0031], ["Ga", 0.6622, 0.8302, 0.9989], ["Ga", 0.4957, 0.9997, 0.9993], ["Ga", 0.6681, 0.3402, 0.0004], ["Ga", 0.8407, 0.6697, 0.9982], ["Ga", 0.831, 0.1658, 0.0006], ["N", 0.1649, 0.67, 0.0119], ["N", 0.3383, 0.0065, 0.0152], ["N", 0.166, 0.1662, 0.013], ["N", 0.3283, 0.5013, 0.0123], ["N", 0.4965, 0.8323, 0.0123], ["N", 0.4988, 0.3362, 0.0141], ["N", 0.6704, 0.667, 0.0121], ["N", 0.8288, 0.9948, 0.0127], ["N", 0.6639, 0.1689, 0.0118], ["N", 0.8386, 0.5032, 0.0123], ["N", 0.9982, 0.8346, 0.0146], ["N", 0.9992, 0.3336, 0.0133], ["Ga", 0.166, 0.6665, 0.0521], ["Ga", 0.3347, 0.0013, 0.0534], ["Ga", 0.1663, 0.1664, 0.0522], ["Ga", 0.3314, 0.4997, 0.0523], ["Ga", 0.4998, 0.8335, 0.052], ["Ga", 0.5, 0.3332, 0.053], ["Ga", 0.6689, 0.6679, 0.052], ["Ga", 0.8327, 0.9988, 0.052], ["Ga", 0.666, 0.1668, 0.0517], ["Ga", 0.8349, 0.5012, 0.0518], ["Ga", 0.999, 0.8336, 0.0529], ["Ga", 1.0, 0.3336, 0.0522], ["N", 0.0, 0.5, 0.0653], ["N", 0.1667, 0.8333, 0.0653], ["N", 0.0, 0.0, 0.0653], ["N", 0.1667, 0.3333, 0.0653], ["N", 0.3333, 0.6667, 0.0653], ["N", 0.3333, 0.1667, 0.0653], ["N", 0.5, 0.5, 0.0653], ["N", 0.6667, 0.8333, 0.0653], ["N", 0.5, 0.0, 0.0653], ["N", 0.6667, 0.3333, 0.0653], ["N", 0.8333, 0.6667, 0.0653], ["N", 0.8333, 0.1667, 0.0653], ["Ga", 0.0, 0.5, 0.1048], ["Ga", 0.1667, 0.8333, 0.1048], ["Ga", 0.0, 0.0, 0.1048], ["Ga", 0.1667, 0.3333, 0.1048], ["Ga", 0.3333, 0.6667, 0.1048], ["Ga", 0.3333, 0.1667, 0.1048], ["Ga", 0.5, 0.5, 0.1048], ["Ga", 0.6667, 0.8333, 0.1048], ["Ga", 0.5, 0.0, 0.1048], ["Ga", 0.6667, 0.3333, 0.1048], ["Ga", 0.8333, 0.6667, 0.1048], ["Ga", 0.8333, 0.1667, 0.1048], ["N", 0.1667, 0.6667, 0.1177], ["N", 0.3333, 1.0, 0.1177], ["N", 0.1667, 0.1667, 0.1177], ["N", 0.3333, 0.5, 0.1177], ["N", 0.5, 0.8333, 0.1177], ["N", 0.5, 0.3333, 0.1177], ["N", 0.6667, 0.6667, 0.1177], ["N", 0.8333, 1.0, 0.1177], ["N", 0.6667, 0.1667, 0.1177], ["N", 0.8333, 0.5, 0.1177], ["N", 0.0, 0.8333, 0.1177], ["N", 1.0, 0.3333, 0.1177], ["Ga", 0.1667, 0.6667, 0.1571], ["Ga", 0.3333, 1.0, 0.1571], ["Ga", 0.1667, 0.1667, 0.1571], ["Ga", 0.3333, 0.5, 0.1571], ["Ga", 0.5, 0.8333, 0.1571], ["Ga", 0.5, 0.3333, 0.1571], ["Ga", 0.6667, 0.6667, 0.1571], ["Ga", 0.8333, 1.0, 0.1571], ["Ga", 0.6667, 0.1667, 0.1571], ["Ga", 0.8333, 0.5, 0.1571], ["Ga", 0.0, 0.8333, 0.1571], ["Ga", 1.0, 0.3333, 0.1571], ["N", 0.0, 0.5, 0.17], ["N", 0.1667, 0.8333, 0.17], ["N", 0.0, 0.0, 0.17], ["N", 0.1667, 0.3333, 0.17], ["N", 0.3333, 0.6667, 0.17], ["N", 0.3333, 0.1667, 0.17], ["N", 0.5, 0.5, 0.17], ["N", 0.6667, 0.8333, 0.17], ["N", 0.5, 0.0, 0.17], ["N", 0.6667, 0.3333, 0.17], ["N", 0.8333, 0.6667, 0.17], ["N", 0.8333, 0.1667, 0.17], ["Ga", 0.0, 0.5, 0.2095], ["Ga", 0.1667, 0.8333, 0.2095], ["Ga", 0.0, 0.0, 0.2095], ["Ga", 0.1667, 0.3333, 0.2095], ["Ga", 0.3333, 0.6667, 0.2095], ["Ga", 0.3333, 0.1667, 0.2095], ["Ga", 0.5, 0.5, 0.2095], ["Ga", 0.6667, 0.8333, 0.2095], ["Ga", 0.5, 0.0, 0.2095], ["Ga", 0.6667, 0.3333, 0.2095], ["Ga", 0.8333, 0.6667, 0.2095], ["Ga", 0.8333, 0.1667, 0.2095], ["N", 0.1667, 0.6667, 0.2224], ["N", 0.3333, 1.0, 0.2224], ["N", 0.1667, 0.1667, 0.2224], ["N", 0.3333, 0.5, 0.2224], ["N", 0.5, 0.8333, 0.2224], ["N", 0.5, 0.3333, 0.2224], ["N", 0.6667, 0.6667, 0.2224], ["N", 0.8333, 1.0, 0.2224], ["N", 0.6667, 0.1667, 0.2224], ["N", 0.8333, 0.5, 0.2224], ["N", 0.0, 0.8333, 0.2224], ["N", 1.0, 0.3333, 0.2224], ["H", 0.3333, 1.0, 0.243], ["H", 0.1667, 0.1667, 0.243], ["H", 0.3333, 0.5, 0.243], ["H", 0.5, 0.8333, 0.243], ["H", 0.6667, 0.6667, 0.243], ["H", 0.6667, 0.1667, 0.243], ["H", 0.8333, 0.5, 0.243], ["H", 0.0, 0.8333, 0.243], ["H", 1.0, 0.3333, 0.243], ["Ta", 0.2619, 0.2368, 0.6298], ["O", 0.8278, 0.3852, 0.7969], ["Ge", 0.0026, 0.3268, 0.6167], ["O", 0.1434, 0.5188, 0.9049], ["O", 0.1864, 0.7845, 0.7582], ["O", 0.0597, 0.5063, 0.6041], ["O", 0.5545, 0.1787, 0.781], ["O", 0.9223, 0.021, 0.8666], ["O", 0.2951, 0.4272, 0.7443], ["Ge", 0.8039, 0.0282, 0.8087], ["O", 0.3581, 0.8008, 0.6472], ["O", 0.6434, 0.2093, 0.8357], ["O", 0.9718, 0.8914, 0.9105], ["Ge", 0.5149, 0.3651, 0.9506], ["O", 0.6399, 0.9557, 0.6452], ["O", 0.4528, 0.6045, 0.9152], ["Ge", 0.9849, 0.1543, 0.9515], ["Ta", 0.5218, 0.7907, 0.6278], ["Ge", 0.4707, 0.6444, 0.9486], ["O", 0.1417, 0.2998, 0.9624], ["O", 0.6317, 0.3108, 0.6017], ["Ge", 0.2701, 0.1669, 0.8645], ["O", 0.0869, 0.3771, 0.7832], ["O", 0.6818, 0.6944, 0.8044], ["O", 0.1879, 0.1902, 0.8922], ["O", 0.5059, 0.6527, 0.6515], ["O", 0.6902, 0.0075, 0.7828], ["O", 0.451, 0.9692, 0.9636], ["O", 0.1022, 0.0881, 0.6462], ["Ge", 0.102, 0.828, 0.8443], ["O", 0.4707, 0.4918, 0.9642], ["O", 0.5205, 0.147, 0.9235], ["O", 0.4608, 0.4397, 0.6041], ["O", 0.9534, 0.1381, 0.9173], ["Ge", 0.566, 0.3869, 0.623], ["O", 0.5602, 0.5043, 0.7593], ["O", 0.9229, 0.7596, 0.8377], ["Ge", 0.8505, 0.3005, 0.6686], ["O", 0.166, 0.9868, 0.8606], ["O", 0.7147, 0.3563, 0.8867], ["Ge", 0.1901, 0.6856, 0.6234], ["O", 0.2873, 0.382, 0.6553], ["O", 0.3973, 0.5114, 0.806], ["O", 0.8832, 0.1137, 0.6275], ["Ge", 0.7484, 0.9809, 0.8674], ["Ta", 0.9889, 0.4014, 0.8131], ["O", 0.1415, 0.3033, 0.604], ["O", 0.7763, 0.2248, 0.7446], ["O", 0.2697, 0.2775, 0.839], ["O", 0.1575, 0.7988, 0.605], ["O", 0.8369, 0.1484, 0.9646], ["Ge", 0.3558, 0.7618, 0.6823], ["Ge", 0.5554, 0.5282, 0.7941], ["Ge", 0.7078, 0.1049, 0.6234], ["Ge", 0.1884, 0.6048, 0.8727], ["O", 0.2769, 0.1488, 0.5993], ["Ge", 0.1369, 0.5817, 0.9376], ["O", 0.9993, 0.0047, 0.9623], ["O", 0.6685, 0.3997, 0.9656], ["O", 0.2994, 0.5857, 0.6895], ["Ge", 0.544, 0.2663, 0.8986], ["O", 0.7667, 0.9694, 0.7278], ["O", 0.0953, 0.5206, 0.7336], ["Ge", 0.9367, 0.9887, 0.6305], ["O", 0.9665, 0.9422, 0.5994], ["O", 0.8086, 0.6292, 0.6023], ["O", 0.431, 0.2563, 0.6432], ["Ge", 0.9778, 0.6179, 0.6757], ["O", 0.6528, 0.8338, 0.8878], ["O", 0.7383, 0.1239, 0.879], ["O", 0.382, 0.1979, 0.9639], ["O", 0.5132, 0.7151, 0.7419], ["Ge", 0.8549, 0.1525, 0.7244], ["Ge", 0.0156, 0.0539, 0.8966], ["Ge", 0.1395, 0.694, 0.7278], ["O", 0.9068, 0.2003, 0.8189], ["O", 0.1897, 0.8714, 0.8131], ["Ge", 0.4916, 0.6858, 0.8837], ["O", 0.233, 0.9954, 0.9231], ["Ta", 0.0501, 0.847, 0.9407], ["O", 0.3378, 0.6874, 0.6044], ["O", 0.9403, 0.7212, 0.6557], ["O", 0.0185, 0.4819, 0.9618], ["Ge", 0.0986, 0.7419, 0.7886], ["O", 0.9113, 0.9592, 0.8005], ["O", 0.8299, 0.1713, 0.6905], ["O", 0.8523, 0.4447, 0.6824], ["O", 0.6117, 0.7841, 0.9628], ["O", 0.6211, 0.7764, 0.5992], ["O", 0.9279, 0.4021, 0.8507], ["O", 0.276, 0.8091, 0.7066], ["O", 0.1081, 0.7006, 0.8646], ["Ge", 0.7984, 0.6781, 0.6348], ["O", 0.3664, 0.7321, 0.8754], ["Ge", 0.3717, 0.0434, 0.9448], ["O", 0.0081, 0.357, 0.651], ["Ge", 0.3999, 0.5209, 0.6749], ["O", 0.797, 0.8335, 0.643], ["O", 0.516, 0.9727, 0.7412], ["Ge", 0.7645, 0.2746, 0.8625], ["O", 0.441, 0.2088, 0.8698], ["O", 0.6878, 0.9311, 0.8347], ["O", 0.8383, 0.2475, 0.5976], ["O", 0.9352, 0.7259, 0.7819], ["O", 0.1094, 0.7184, 0.9293], ["Ge", 0.4661, 0.5419, 0.7354], ["Ge", 0.6498, 0.2978, 0.8064], ["O", 0.5666, 0.9984, 0.6012], ["Ge", 0.6325, 0.1, 0.7633], ["O", 0.5843, 0.4085, 0.8119], ["Ge", 0.8626, 0.7847, 0.8064], ["O", 0.7118, 0.2298, 0.6457], ["O", 0.4696, 0.5509, 0.862], ["O", 0.1883, 0.9199, 0.9697], ["O", 0.3083, 0.6371, 0.9587], ["O", 0.1915, 0.4906, 0.8456], ["O", 0.1182, 0.6292, 0.6564], ["O", 0.0029, 0.6847, 0.7085], ["O", 0.0845, 0.5974, 0.8054], ["O", 0.6622, 0.5177, 0.6469], ["Ge", 0.334, 0.4577, 0.8387], ["O", 0.9031, 0.7193, 0.9633], ["Ge", 0.583, 0.8757, 0.7255], ["Ge", 0.128, 0.3972, 0.7491], ["O", 0.5128, 0.3873, 0.9163], ["O", 0.4948, 0.5066, 0.702], ["O", 0.0306, 0.2358, 0.7326], ["O", 0.5328, 0.8531, 0.6918]]}, "definitions": "The barrier for holes is the channel's valence edge less the insulator's, and that for electrons is the insulator's conduction edge less the channel's. By our own rule, the glass's valence edge passes over one filled level for every 20 anions, which in oxides usually puts it 0.2 to 0.7 eV under the highest, and with nitrogen can put it further. Its conduction edge passes over up to as many empty levels that are spread over fewer than ten atoms.", "run_times": ["r²SCAN and HSE06 on the channel's crystal (4 atoms): 11 s on 16 vCPUs (Intel Xeon).", "melt, quench and vibrations of the glass with PET-MAD, 6 runs (113 atoms): 2,566 to 3,112 s each on 4 vCPUs (AMD EPYC).", "r²SCAN relaxation of the glass in the DFT code, 6 runs (113 atoms): 136 to 574 s each on 16 vCPUs (AMD EPYC, Intel Xeon).", "levels of the glass in the DFT code, once with HSE06 and twice with dielectric-dependent PBE0, 6 runs (113 atoms): 417 to 1,131 s each on 16 vCPUs (AMD EPYC, Intel Xeon).", "melt and quench of the insulator on the channel with PET-MAD, 10 runs (296 atoms): 985 to 4,367 s each on 16 vCPUs (AMD EPYC, Intel Xeon).", "r²SCAN relaxation of the stack in the DFT code, 10 runs (386 atoms): 603 to 1,067 s each on 16 vCPUs (Intel Xeon)."]}